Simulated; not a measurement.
{"fragment": "AlH3(N(CH3)3)", "formula": "AlC3H12N", "covered_by": "CH3O*, 12 in the cell, or 8.6 a nm²", "face": "Al₃Ta(110)", "about": "Part of a network of reactions for the thermal atomic layer deposition of Al3Ta on itself. The slab was cut from the crystal at rev-vdW-DF2's lattice (a = 3.846, c = 8.550 Å), and is 8.1 Å thick, with its lowest 57% of atoms held and Al outermost. In rev-vdW-DF2 it had the lowest surface energy of 23 endings of 9 low-index faces that aren't polar, each in its smallest cell, at chemical potentials midway between those of the film's equilibria with its two neighbouring solids. In rev-vdW-DF2's tests of this slab with Cl, CO and an adatom, a finer k-mesh than the energies' moved an energy of adsorption by up to 0.01 eV (0.7%), a wider cell (where the site was the same) by 0.01 eV (0.6%), and more held layers by 0.04 eV (2.3%), where the percentages are of those energies' mean size.", "method": "Plane-wave PAW DFT in our DFT code. rev-vdW-DF2 made the structures and vibrations, from starts that learned potentials proposed, and r²SCAN+rVV10, optB88-vdW and RPBE are single points on those structures. optB88-vdW is close kin to rev-vdW-DF2, so their agreement shows little. RPBE has no dispersion, so it binds large fragments too weakly, to the slab and to each other. A star marks what is adsorbed. Energies are electronic, with no zero-point energy unless they say so. PET-MAD ran with D3 dispersion. The slab is Al66Ta18, with its lowest 48 atoms held, in a cell of 1.40 nm² by 30 Å, with a dipole correction. Its k-mesh is 2×2 shifted for structures and 3×3 for energies, which are extrapolated from a Gaussian smearing of 0.2 eV. Each energy had a search for lower electronic states. rev-vdW-DF2's also tested for a magnet, and the other methods have spin only where it found one. In a bond or a structure the slab's atoms are marked (s) and the layer's (l), and z is from the slab's highest atom under the layer alone. Atoms count as bonded within 1.22 times the sum of their covalent radii plus 0.1 Å, and hollows of different stacking aren't told apart. Wavenumbers are with the slab held still, so by the reduced mass the stretch of a bond to one of its atoms is too low, by up to about half where that atom is much the lighter. The layer is held still too, so the stretch of a heavy atom's bond to one of its light atoms can be several times too low. The layer's copies are spectators, and whatever the equation names is added to them. Every structure has that same count, which stay whole on the slab but are arranged anew, and its energy is taken against the layer alone, as its own search arranged it, which needn't be the lowest way. What is added can squeeze the spectators into the rest of a small cell, which can cost more than on a wide face at this coverage. Only a metal atom that is added, bare or in a complex, may bond to spectators, and not if one of its ligands is their like. Any other bond to one counts as another species, and so as another step. Whether such a layer would form, or last at a process's temperature, isn't tested here.", "the_layer_alone_in_rev-vdW-DF2": {"copies_by_their_bonds": {"O to 2 Al": 12}}, "known_errors": ["Against 9 binding energies of H, O and small molecules on Ru, Rh and Ir, derived from measurements, the mean absolute error was 0.33 eV (29% of the mean size) in rev-vdW-DF2, 0.49 (43%) in r²SCAN+rVV10, 0.33 (29%) in optB88-vdW and 0.29 (25%) in RPBE. In rev-vdW-DF2, all of them were too strong. RPBE's error is mostly that of NH₃ and two alkanes, which it binds too weakly or not at all. In rev-vdW-DF2, 7 differences between them of over 0.2 eV (0.61 on average) were 25% off, and 100% had the right sign. So rev-vdW-DF2 missed our pass mark (0.2 eV and 25%, with differences under 50% off and 85% right in sign). Trends between faces are barely tested. No measured case had a halogen, a precursor or a large ligand, or was on Mo or a compound.", "In all 26 whole reactions that were checked against tabulated enthalpies (of metal halides, carbonyls and RuO₄), all four methods put the way from the gaseous precursor to the film too far uphill, by a mean 1.6 to 1.9 eV a molecule (47% to 57% of the mean size). Their spread doesn't show this error, and how it's shared among the steps is unknown.", "That check is of clean faces. Among spectators only two values were checked, water's binding among O on Ru and CO's barrier to burning among O on Rh (with 0.44 of a layer, against the measured 0.5), and the mean absolute error was 0.18 eV (20% of the mean size) in rev-vdW-DF2, 0.33 (37%) in r²SCAN+rVV10, 0.18 (21%) in optB88-vdW and 0.27 (30%) in RPBE. These are too few for a pass.", "A lower arrangement may exist. A fragment that is no step's reactant has seldom had such a start.", "Of 161 random states and tops on covered faces, a search twice as long from another seed found one lower by over 0.1 eV for 29 (18%), by 1.12 eV at most, and only a higher one for 25. It found one for 1 of the 2 that had none.", "In 14 random cases with no spin in the narrower cells, VASP's r²SCAN+rVV10 gave the saddles' heights over their two ends within 0.008 eV of this program's on average (1.0% of their mean size), and 0.04 eV at worst."], "search": "The learned potential PET-MAD relaxed 56 starts, and then 32 changes to the lowest. The starts brought the free molecule down onto the layer or into a hole in it, or took its poses from the clean face, so a lower form may lie behind a barrier. Some were set aside, as it broke up (12 starts); one of the slab's atoms left its site (6 starts). Another learned potential relaxed the lowest again. DFT relaxed 5 of the proposed structures.", "reaction": "AlH3(N(CH3)3)(g) → AlH3(N(CH3)3)*", "its_energy_eV": {"covered": {"rev-vdW-DF2": -0.34, "r²SCAN+rVV10": -0.35, "optB88-vdW": -0.48, "RPBE": 0.17, "range": "0.65 eV, 194% of their mean size (0.14 eV without RPBE)", "signs": "differ, but only by RPBE's"}, "clean": {"rev-vdW-DF2": -1.6, "r²SCAN+rVV10": -1.83, "optB88-vdW": -1.53, "RPBE": -0.76}}, "rise_from_the_clean_face_eV": {"rev-vdW-DF2": 1.26, "r²SCAN+rVV10": 1.47, "optB88-vdW": 1.05, "RPBE": 0.93, "range": "0.54 eV, 46% of their mean size (0.42 eV without RPBE)", "signs": "agree"}, "in_rev-vdW-DF2": {"bonded": "it lies clear of the slab", "bonded_on_the_clean_face": "Al to 4 Al and 1 Ta; H to 1 Al (×3)", "bonds_to_the_slab_Å": "none, and the nearest contact is 4.67 Å", "own_bonds_Å": {"Al1–N6": 2.06, "C2–N6": 1.48, "N6–C7": 1.48, "N6–C11": 1.48, "Al1–H15": 1.61, "Al1–H16": 1.61, "Al1–H17": 1.61}, "bader_charge_e": 0.02, "bader_charges_e": {"Al1": 2.23, "C2": 0.29, "N6": -1.11, "C7": 0.3, "C11": 0.29}, "work_function_eV": {"the_layer_alone": 2.62, "with_it": 2.09}, "wavenumbers_cm-1": "33 42 43 49 61 68 183 206 210 238 281 285 289 405 407 498 517 546 740 751 756 820 988 993 1036 1084 1086 1216 1234 1235 1391 1391 1427 1432 1440 1441 1454 1455 1467 1781 1791 1817 2923 2925 2930 3015 3016 3017 3049 3051 3056", "to_the_nearest_spectators_Å": ["H4–H(l) 2.33", "H15–H(l) 2.41", "H13–H(l) 2.41"], "structure_Å": "Al1 0.00 0.00 5.59; C2 1.51 2.41 6.15; H3 0.55 2.84 6.46; H4 1.60 2.49 5.06; H5 2.34 2.96 6.63; N6 1.55 0.98 6.53; C7 1.39 0.85 8.00; H8 2.21 1.37 8.52; H9 0.43 1.28 8.30; H10 1.40 -0.22 8.27; C11 2.83 0.38 6.11; H12 2.84 -0.69 6.37; H13 2.94 0.48 5.02; H14 3.68 0.88 6.61; H15 0.41 0.27 4.05; H16 0.22 -1.50 6.14; H17 -1.27 0.82 6.16; H(l) 1.39 3.43 2.94; H(l) 2.22 -0.98 3.08; H(l) 3.22 2.09 3.25"}, "notes": ["AlH3(N(CH3)3)* is bound differently on the clean face (Al to 4 Al and 1 Ta; H to 1 Al (×3)), so the two faces' values are of unlike states."], "doubts": ["Some of these results are doubtful; see the notes after them."], "notes_on_the_results": {"doubts": ["In rev-vdW-DF2 2 of 5 starts of AlH3(N(CH3)3)* didn't stay as they were. The lowest of those became AlH3* + N(CH3)3*, 0.38 eV below the given state, which may be short-lived.", "On PET-MAD 16 of 56 starts of AlH3(N(CH3)3)* broke up, so it may split where it reaches the slab, as most of those starts put it in a ready hole in the layer. Its state is only the lowest that stayed whole."]}, "run_times": ["a search for a fragment's layers with the learned potential PET-MAD (194 atoms): 5,577 s on 16 vCPUs (Intel Xeon).", "anneals by molecular dynamics, and relaxations with a learned potential, and not DFT (144 atoms): 123 s on one shared H100.", "relaxations with a learned potential, and not DFT, 2 runs (144 to 161 atoms): 2 to 4 s each on one shared H100.", "rev-vdW-DF2 relaxation of a slab in our DFT code, 9 runs (144 to 161 atoms): 118 to 1,142 s each on 16 vCPUs (AMD EPYC, Intel Xeon).", "rev-vdW-DF2 single point on a slab in our DFT code, with a search for lower electronic states, 7 runs (144 to 161 atoms): 54 to 410 s each on 16 vCPUs (AMD EPYC, Intel Xeon).", "a search for a fragment's poses with the learned potential PET-MAD (101 atoms): 1,610 s on 16 vCPUs (AMD EPYC).", "a search for a fragment's poses among spectators with the learned potential PET-MAD (161 atoms): 2,313 s on 16 vCPUs (Intel Xeon).", "r²SCAN+rVV10 single point on a slab in our DFT code, with a search for lower electronic states, 4 runs (144 to 161 atoms): 189 to 333 s each on 16 vCPUs (AMD EPYC, Intel Xeon).", "optB88-vdW single point on a slab in our DFT code, with a search for lower electronic states, 4 runs (144 to 161 atoms): 78 to 282 s each on 16 vCPUs (AMD EPYC, Intel Xeon).", "RPBE single point on a slab in our DFT code, with a search for lower electronic states, 4 runs (144 to 161 atoms): 50 to 176 s each on 16 vCPUs (AMD EPYC, Intel Xeon).", "rev-vdW-DF2 force constants of an adsorbate by finite differences in our DFT code, 3 runs (161 atoms): 610 to 2,576 s each on 16 vCPUs (AMD EPYC, Intel Xeon).", "rev-vdW-DF2 relaxation with a molecule's height held in our DFT code, with the learned potential PET-MAD choosing the steps, 2 runs (161 atoms): 91 to 134 s each on 16 vCPUs (AMD EPYC)."]}